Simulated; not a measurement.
{"formula": "Y2SiO5", "space_group": "C2/c", "property": "relaxed structure and ground state", "method": {"name": "B3LYP", "program": "dft", "in_general": "The crystal is relaxed with density functional theory in a plane-wave PAW code, using B3LYP, a hybrid functional that was fitted to molecules, with a fifth of exact exchange, with spin. DFT starts from a learned potential's guess (PET-MAD or PET-OMat) where that lies near the starting structure, and from the starting structure too where the guess goes far. A few collinear magnetic orders are tried wherever a moment survives, and the relaxation keeps the starting symmetry unless such an order lowers it. All this is at 0 K, for perfectly ordered crystals, without zero-point energy, spin–orbit coupling, a Hubbard U or long-range dispersion forces. Here r²SCAN relaxes each crystal first and searches its magnetic orders. B3LYP then relaxes it again on a coarser k-mesh, and its energy is corrected to the usual mesh by the change that r²SCAN shows between the two. In HSE06, where we tested it, that leaves an error of about 2 meV per atom in an insulator, and up to 20 in a metal. Where both functionals give a crystal no moments and a gap of over 0.15 eV, and r²SCAN shows that the coarser mesh displaces its structure, that is corrected in the same way."}, "values": {"volume_Å3_per_atom": 13.82, "density_g_per_cm3": 4.29, "formation_energy_eV_per_atom": -3.696, "band_gap_eV": 6.71, "least_direct_gap_eV": 6.71, "magnetic_order": "none"}, "structure": {"cell": {"a": 14.482, "b": 6.823, "c": 10.559, "beta": 122}, "sites": [["Y", "8f", 0.0386, 0.2446, 0.4716], ["Y", "8f", 0.1436, 0.1139, 0.8395], ["Si", "8f", 0.1817, 0.4099, 0.3048], ["O", "8f", 0.0156, 0.0919, 0.8942], ["O", "8f", 0.0911, 0.4854, 0.1369], ["O", "8f", 0.1229, 0.2195, 0.3293], ["O", "8f", 0.2037, 0.1484, 0.6784], ["O", "8f", 0.202, 0.4238, 0.9276]], "relaxed_in": "B3LYP", "starting_structure": "a measured one from the Crystallography Open Database", "before_relaxation": {"space_group": "C2/c", "cell": {"a": 14.402, "b": 6.721, "c": 10.41, "beta": 122.2}, "sites": [["Y", "8f", 0.037, 0.243, 0.466], ["Y", "8f", 0.141, 0.122, 0.835], ["Si", "8f", 0.181, 0.407, 0.308], ["O", "8f", 0.015, 0.102, 0.897], ["O", "8f", 0.089, 0.498, 0.143], ["O", "8f", 0.118, 0.213, 0.318], ["O", "8f", 0.202, 0.157, 0.67], ["O", "8f", 0.203, 0.429, 0.94]]}}, "measured": ["Measured at an unlisted temperature: a = 14.402 Å, b = 6.721 Å, c = 10.410 Å and β = 122.20° (Kristallografiya 15, 926, 1970; COD 1542007). The relaxed volume is 3.8% larger. In the measured cell, the relaxed fractional coordinates put every atom within 0.13 Å of its measured place."], "notes_on_the_results": {"notes": ["Relaxed Y₂SiO₅: space group C2/c, 32 atoms in the primitive cell, 13.82 Å³ per atom, 4.29 g/cm³", "Neighbours: Y1 has 7 O (6 at 2.21 to 2.40 and 1 at 2.78 Å). Y2 has 6 O at 2.22 to 2.32 Å. Si has 4 O (1 at 1.62, 2 at 1.63 and 1 at 1.65 Å) [SiO₄ tetrahedron, angles 104 to 113°]. O1 has 4 Y at 2.21 to 2.40 Å. O2, O4 and O5 have 1 Si at 1.62 to 1.63 Å and 2 Y at 2.28 to 2.37 Å. O3 has 1 Si at 1.65 Å and 3 Y (1 at 2.29, 1 at 2.39 and 1 at 2.78 Å). The shortest Y–Si distance is 3.18 Å and Y–Y 3.45 Å.", "Formation energy: −3.696 eV per atom, from hcp Y (space group P6_3/mmc, antiferromagnetic in the lowest state that our search found in B3LYP, unlike the real metal), Si (space group Fd-3m) and O₂ molecules.", "Magnetism: no moments.", "r²SCAN had relaxed the crystal to 13.40 Å³ per atom.", "Band gap (B3LYP): 6.71 eV, direct, at Γ. On this structure r²SCAN's gap is 5.29 eV, and direct."]}, "run_times": {"this_calculation": ["The learned potential PET-MAD, first guess at the structure, which DFT may not use (32 atoms): 14 s on 4 vCPUs (Intel Xeon).", "r²SCAN single point, 2 runs (32 atoms): 14 s (30 k-points, spin-polarised) and 24 s (100 k-points) on 16 vCPUs.", "r²SCAN single point, 2 runs (32 atoms): 13 s (12 k-points) and 31 s (108 k-points) on 4 vCPUs (Intel Xeon).", "r²SCAN relaxation (32 atoms, 30 k-points, 6 steps): 27 s on 16 vCPUs (AMD EPYC).", "B3LYP relaxation (32 atoms, 12 k-points, 8 steps): 11 min on 16 vCPUs (AMD EPYC).", "r²SCAN single point with band energies, 2 runs (32 atoms, 30 k-points): 5 s (bands at 5 k-points) and 12 s (bands at 65 k-points) on 16 vCPUs (AMD EPYC).", "B3LYP single point with band energies (32 atoms, 12 k-points, bands at 1 k-point): 1.9 min on 16 vCPUs (Intel Xeon).", "Together these used 3.9 vCPU-hours."]}}